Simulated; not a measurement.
{"material": "Hg₀.₄₃₇₅Zn₀.₅₆₂₅Se/GaAs₀.₅₆₂₅Sb₀.₄₃₇₅ on AlAs₀.₆₂₅Sb₀.₃₇₅(110)", "family": "junctions between semiconductors of different families", "design": {"substrate": "AlAs0.625Sb0.375", "face": "110", "first": "Hg0.4375Zn0.5625Se", "second": "GaAs0.5625Sb0.4375"}, "junction": "Hg₀.₄₃₇₅Zn₀.₅₆₂₅Se/GaAs₀.₅₆₂₅Sb₀.₄₃₇₅ on AlAs₀.₆₂₅Sb₀.₃₇₅(110)", "substrate": "AlAs0.625Sb0.375", "face": "110", "method": "VASP. Each layer is strained to the substrate's lattice and relaxed in r²SCAN+rVV10. Its band edges are HSE06's, plus the shift that spin–orbit coupling gives the valence edge in r²SCAN. A superlattice of the two, relaxed in r²SCAN, lines them up. An alloy's conduction edge is the centre of its lowest unfolded valley. Its valence edge comes from the centre of its cell's three top levels, split again by the standard three-band formula, with its parents' calculated splitting under this strain and the cell's own strength of spin–orbit coupling.", "check_against_measurements": {"summary": "Against 14 measured junctions between families, the barrier for holes missed by 0.38 eV on average and by up to 0.75. Ten have germanium or its tin alloy as one side, six of them from one laboratory, and all ten steps came out too large in size. Only two join a III–V to a II–VI, and both came out about 0.2 eV too small. The other two, with silicon and copper chloride, came out 0.6 eV too small, and silicon-rich layers were left out of these rules after that was seen. Ten were measured on (001), where the offset depends on the interface's make-up, and all were calculated on (110). Barriers for electrons missed by 0.34 on average, their changes were no better than predicting none, and the gaps weren't scored.", "properties": {"barrier for holes": {"bar": "missed, with values 0.38 eV off on average against a bar of 0.34, though its error in a change is 0.17 where predicting no change has 0.49", "least_change_taken_as_resolved": "0.65 eV"}}, "failed": {"barrier for electrons": "an error in a change of 0.34 eV, against a bar of 0.17 and 0.33 for predicting no change"}}, "limits": "The atoms are at rest and the interfaces abrupt. Each layer is taken as coherent and uniform, whether or not it could be grown so. This method's gaps are mostly too small, by up to about 0.3 eV in cubic III–V compounds, 0.5 in cubic II–VI ones and 0.9 in ZnO, so it can close a narrow gap that is really open. Real interfaces between families mix and dope each other, which is left out. Against the centre of the top levels in cells of 256 atoms, in r²SCAN without spin–orbit coupling, an alloy's valence edge was mostly within 0.04 eV, but up to 0.12 too low in alloys of very unlike anions, whose highest, partly localised level lay up to 0.18 above it. The small cell also mixes the valleys, so the conduction edge can lie 0.3 eV above the cell's lowest level, and is then uncertain by about 0.1.", "definition": "A barrier is the step in energy that a carrier meets in passing from the first layer into the second, as the mean of the superlattice's two interfaces. For electrons it is the second layer's conduction edge less the first's, and for holes the first layer's valence edge less the second's.", "barriers_eV": {"HSE06": {"electrons": 0.611, "holes": -0.791}, "HSE06 with spin–orbit coupling": {"electrons": 0.611, "holes": -0.863}}, "alignment_as_calculated": "of type II, with electrons in the first layer and holes in the second, whose edges lie 0.13 eV apart (within the method's error of touching), though its smaller barrier is near enough to zero for the method's error to change the type", "first_layer": {"material": "Hg0.4375Zn0.5625Se", "cell": "one special quasirandom structure of 32 atoms", "unstrained_a_by_Vegards_law_A": 5.873, "mean_strain_in_plane_percent": -0.34, "strain_along_growth_axis_percent": 0.07, "mean_tensile_stress_in_plane_GPa": -0.1, "mean_bond_lengths_A": {"Hg–Se": 2.652, "Zn–Se": 2.458}, "band_gap_eV": {"HSE06": 1.087, "HSE06 with spin–orbit coupling": 0.994}, "HSE06_valleys_above_conduction_edge_eV": {"Γ": [0.0], "L": [1.58, 1.56, 1.52, 1.51], "X": [2.52, 2.51, 2.41], "Δ": [2.58, 2.59, 2.44]}, "splitting_of_top_two_valence_bands_from_its_parents_under_this_strain_eV": 0.02, "small_cells_own_highest_level_above_the_valence_edge_eV": 0.034, "structure_before_relaxing": {"cell_A": [[8.277, 0.0, 0.0], [0.0, 11.706, 0.0], [0.0, 0.0, 8.323]], "symbols": ["Hg", "Se", "Hg", "Se", "Zn", "Se", "Zn", "Se", "Hg", "Se", "Hg", "Se", "Zn", "Se", "Hg", "Se", "Hg", "Se", "Zn", "Se", "Zn", "Se", "Zn", "Se", "Zn", "Se", "Hg", "Se", "Zn", "Se", "Zn", "Se"], "positions_A": [[0.0, 0.0, 1.04], [0.0, 1.463, 3.121], [2.069, 2.926, 3.121], [2.069, 4.39, 1.04], [0.0, 0.0, 5.202], [0.0, 1.463, 7.282], [2.069, 2.926, 7.282], [2.069, 4.39, 5.202], [0.0, 5.853, 1.04], [0.0, 7.316, 3.121], [2.069, 8.78, 3.121], [2.069, 10.243, 1.04], [0.0, 5.853, 5.202], [0.0, 7.316, 7.282], [2.069, 8.78, 7.282], [2.069, 10.243, 5.202], [4.139, 0.0, 1.04], [4.139, 1.463, 3.121], [6.208, 2.926, 3.121], [6.208, 4.39, 1.04], [4.139, 0.0, 5.202], [4.139, 1.463, 7.282], [6.208, 2.926, 7.282], [6.208, 4.39, 5.202], [4.139, 5.853, 1.04], [4.139, 7.316, 3.121], [6.208, 8.78, 3.121], [6.208, 10.243, 1.04], [4.139, 5.853, 5.202], [4.139, 7.316, 7.282], [6.208, 8.78, 7.282], [6.208, 10.243, 5.202]]}, "structure_after_relaxing": {"cell_A": [[8.277, 0.0, 0.0], [0.0, 11.706, 0.0], [0.0, 0.0, 8.311]], "symbols": ["Hg", "Se", "Hg", "Se", "Zn", "Se", "Zn", "Se", "Hg", "Se", "Hg", "Se", "Zn", "Se", "Hg", "Se", "Hg", "Se", "Zn", "Se", "Zn", "Se", "Zn", "Se", "Zn", "Se", "Hg", "Se", "Zn", "Se", "Zn", "Se"], "positions_A": [[-0.051, 0.1, 0.971], [-0.137, 1.491, 3.231], [2.07, 2.972, 3.176], [2.175, 4.352, 0.905], [-0.033, 0.075, 5.233], [-0.001, 1.645, 7.137], [2.089, 2.967, 7.206], [2.067, 4.526, 5.33], [-0.064, 5.794, 0.975], [0.001, 7.169, 3.233], [2.126, 8.747, 3.235], [2.07, 10.238, 1.057], [-0.042, 5.789, 5.22], [-0.125, 7.313, 7.118], [2.133, 8.7, 7.226], [2.072, 10.492, 5.23], [4.187, 0.104, 0.967], [4.261, 1.466, 3.237], [6.184, 2.956, 3.193], [6.086, 4.201, 1.047], [4.166, 0.063, 5.225], [4.14, 1.615, 7.117], [6.19, 2.968, 7.219], [6.209, 4.385, 5.2], [4.179, 5.755, 1.0], [4.155, 7.043, 3.113], [6.175, 8.79, 3.226], [6.204, 10.09, 0.92], [4.178, 5.789, 5.22], [4.292, 7.173, 7.261], [6.182, 8.748, 7.206], [6.194, 10.367, 5.351]]}}, "second_layer": {"material": "GaAs0.5625Sb0.4375", "cell": "one special quasirandom structure of 32 atoms", "unstrained_a_by_Vegards_law_A": 5.851, "mean_strain_in_plane_percent": 0.03, "strain_along_growth_axis_percent": 0.08, "mean_tensile_stress_in_plane_GPa": 0.1, "mean_bond_lengths_A": {"Ga–As": 2.475, "Ga–Sb": 2.617}, "band_gap_eV": {"HSE06": 0.907, "HSE06 with spin–orbit coupling": 0.742}, "HSE06_valleys_above_conduction_edge_eV": {"Γ": [0.0], "L": [0.37, 0.37, 0.37, 0.38], "Δ": [0.76, 0.76, 0.7], "X": [0.89, 0.88, 0.82]}, "splitting_of_top_two_valence_bands_from_its_parents_under_this_strain_eV": 0.002, "small_cells_own_highest_level_above_the_valence_edge_eV": 0.052, "structure_before_relaxing": {"cell_A": [[8.277, 0.0, 0.0], [0.0, 11.706, 0.0], [0.0, 0.0, 8.273]], "symbols": ["Ga", "As", "Ga", "As", "Ga", "Sb", "Ga", "As", "Ga", "As", "Ga", "As", "Ga", "Sb", "Ga", "Sb", "Ga", "As", "Ga", "As", "Ga", "As", "Ga", "Sb", "Ga", "As", "Ga", "Sb", "Ga", "Sb", "Ga", "Sb"], "positions_A": [[0.0, 0.0, 1.034], [0.0, 1.463, 3.102], [2.069, 2.926, 3.102], [2.069, 4.39, 1.034], [0.0, 0.0, 5.171], [0.0, 1.463, 7.239], [2.069, 2.926, 7.239], [2.069, 4.39, 5.171], [0.0, 5.853, 1.034], [0.0, 7.316, 3.102], [2.069, 8.78, 3.102], [2.069, 10.243, 1.034], [0.0, 5.853, 5.171], [0.0, 7.316, 7.239], [2.069, 8.78, 7.239], [2.069, 10.243, 5.171], [4.139, 0.0, 1.034], [4.139, 1.463, 3.102], [6.208, 2.926, 3.102], [6.208, 4.39, 1.034], [4.139, 0.0, 5.171], [4.139, 1.463, 7.239], [6.208, 2.926, 7.239], [6.208, 4.39, 5.171], [4.139, 5.853, 1.034], [4.139, 7.316, 3.102], [6.208, 8.78, 3.102], [6.208, 10.243, 1.034], [4.139, 5.853, 5.171], [4.139, 7.316, 7.239], [6.208, 8.78, 7.239], [6.208, 10.243, 5.171]]}, "structure_after_relaxing": {"cell_A": [[8.277, 0.0, 0.0], [0.0, 11.706, 0.0], [0.0, 0.0, 8.281]], "symbols": ["Ga", "As", "Ga", "As", "Ga", "Sb", "Ga", "As", "Ga", "As", "Ga", "As", "Ga", "Sb", "Ga", "Sb", "Ga", "As", "Ga", "As", "Ga", "As", "Ga", "Sb", "Ga", "As", "Ga", "Sb", "Ga", "Sb", "Ga", "Sb"], "positions_A": [[0.108, -0.004, 1.144], [0.032, 1.52, 3.063], [2.077, 2.932, 3.096], [2.085, 4.362, 1.077], [0.0, 0.107, 5.055], [0.017, 1.503, 7.275], [2.14, 3.039, 7.25], [2.088, 4.359, 5.127], [0.005, 5.73, 1.117], [0.035, 7.254, 3.066], [2.087, 8.7, 3.013], [2.093, 10.271, 1.103], [0.114, 5.826, 5.076], [0.041, 7.269, 7.269], [2.071, 8.895, 7.367], [2.085, 10.271, 5.139], [4.042, 0.08, 1.061], [4.11, 1.517, 3.077], [6.204, 2.838, 3.01], [6.19, 4.362, 1.091], [4.133, 0.185, 5.165], [4.098, 1.523, 7.284], [6.11, 2.951, 7.362], [6.196, 4.367, 5.142], [4.134, 5.752, 1.136], [4.106, 7.257, 3.068], [6.195, 8.592, 3.097], [6.197, 10.26, 1.083], [4.031, 5.847, 5.064], [4.104, 7.271, 7.27], [6.212, 8.781, 7.239], [6.189, 10.268, 5.116]]}}, "superlattice_before_relaxing": {"cell_A": [[8.277, 0.0, 0.0], [0.0, 11.706, 0.0], [0.0, 0.0, 33.185]], "symbols": ["Hg", "Se", "Hg", "Se", "Zn", "Se", "Zn", "Se", "Hg", "Se", "Hg", "Se", "Zn", "Se", "Hg", "Se", "Hg", "Se", "Zn", "Se", "Zn", "Se", "Zn", "Se", "Zn", "Se", "Hg", "Se", "Zn", "Se", "Zn", "Se", "Hg", "Se", "Hg", "Se", "Zn", "Se", "Zn", "Se", "Hg", "Se", "Hg", "Se", "Zn", "Se", "Hg", "Se", "Hg", "Se", "Zn", "Se", "Zn", "Se", "Zn", "Se", "Zn", "Se", "Hg", "Se", "Zn", "Se", "Zn", "Se", "Ga", "As", "Ga", "As", "Ga", "Sb", "Ga", "As", "Ga", "As", "Ga", "As", "Ga", "Sb", "Ga", "Sb", "Ga", "As", "Ga", "As", "Ga", "As", "Ga", "Sb", "Ga", "As", "Ga", "Sb", "Ga", "Sb", "Ga", "Sb", "Ga", "As", "Ga", "As", "Ga", "Sb", "Ga", "As", "Ga", "As", "Ga", "As", "Ga", "Sb", "Ga", "Sb", "Ga", "As", "Ga", "As", "Ga", "As", "Ga", "Sb", "Ga", "As", "Ga", "Sb", "Ga", "Sb", "Ga", "Sb"], "positions_A": [[8.226, 0.1, 0.971], [8.14, 1.491, 3.231], [2.07, 2.972, 3.176], [2.175, 4.352, 0.905], [8.244, 0.075, 5.233], [8.276, 1.645, 7.137], [2.089, 2.967, 7.206], [2.067, 4.526, 5.33], [8.213, 5.794, 0.975], [0.001, 7.169, 3.233], [2.126, 8.747, 3.235], [2.07, 10.238, 1.057], [8.236, 5.789, 5.22], [8.152, 7.313, 7.118], [2.133, 8.7, 7.226], [2.072, 10.492, 5.23], [4.187, 0.104, 0.967], [4.261, 1.466, 3.237], [6.184, 2.956, 3.193], [6.086, 4.201, 1.047], [4.166, 0.063, 5.225], [4.14, 1.615, 7.117], [6.19, 2.968, 7.219], [6.209, 4.385, 5.2], [4.179, 5.755, 1.0], [4.155, 7.043, 3.113], [6.175, 8.79, 3.226], [6.204, 10.09, 0.92], [4.178, 5.789, 5.22], [4.292, 7.173, 7.261], [6.182, 8.748, 7.206], [6.194, 10.367, 5.351], [8.226, 0.1, 9.283], [8.14, 1.491, 11.543], [2.07, 2.972, 11.487], [2.175, 4.352, 9.216], [8.244, 0.075, 13.544], [8.276, 1.645, 15.448], [2.089, 2.967, 15.517], [2.067, 4.526, 13.641], [8.213, 5.794, 9.286], [0.001, 7.169, 11.545], [2.126, 8.747, 11.547], [2.07, 10.238, 9.369], [8.236, 5.789, 13.531], [8.152, 7.313, 15.429], [2.133, 8.7, 15.538], [2.072, 10.492, 13.541], [4.187, 0.104, 9.278], [4.261, 1.466, 11.548], [6.184, 2.956, 11.504], [6.086, 4.201, 9.358], [4.166, 0.063, 13.536], [4.14, 1.615, 15.428], [6.19, 2.968, 15.53], [6.209, 4.385, 13.511], [4.179, 5.755, 9.311], [4.155, 7.043, 11.425], [6.175, 8.79, 11.538], [6.204, 10.09, 9.231], [4.178, 5.789, 13.532], [4.292, 7.173, 15.572], [6.182, 8.748, 15.518], [6.194, 10.367, 13.663], [0.108, 11.702, 17.767], [0.032, 1.52, 19.685], [2.077, 2.932, 19.718], [2.085, 4.362, 17.7], [0.0, 0.107, 21.678], [0.017, 1.503, 23.897], [2.14, 3.039, 23.873], [2.088, 4.359, 21.75], [0.005, 5.73, 17.74], [0.035, 7.254, 19.689], [2.087, 8.7, 19.636], [2.093, 10.271, 17.726], [0.114, 5.826, 21.699], [0.041, 7.269, 23.892], [2.071, 8.895, 23.99], [2.085, 10.271, 21.761], [4.042, 0.08, 17.684], [4.11, 1.517, 19.7], [6.204, 2.838, 19.633], [6.19, 4.362, 17.714], [4.133, 0.185, 21.787], [4.098, 1.523, 23.907], [6.11, 2.951, 23.985], [6.196, 4.367, 21.764], [4.134, 5.752, 17.759], [4.106, 7.257, 19.691], [6.195, 8.592, 19.72], [6.197, 10.26, 17.706], [4.031, 5.847, 21.686], [4.104, 7.271, 23.893], [6.212, 8.781, 23.862], [6.189, 10.268, 21.738], [0.108, 11.702, 26.048], [0.032, 1.52, 27.967], [2.077, 2.932, 28.0], [2.085, 4.362, 25.981], [0.0, 0.107, 29.959], [0.017, 1.503, 32.179], [2.14, 3.039, 32.154], [2.088, 4.359, 30.031], [0.005, 5.73, 26.021], [0.035, 7.254, 27.97], [2.087, 8.7, 27.917], [2.093, 10.271, 26.007], [0.114, 5.826, 29.98], [0.041, 7.269, 32.173], [2.071, 8.895, 32.271], [2.085, 10.271, 30.043], [4.042, 0.08, 25.965], [4.11, 1.517, 27.982], [6.204, 2.838, 27.914], [6.19, 4.362, 25.995], [4.133, 0.185, 30.069], [4.098, 1.523, 32.188], [6.11, 2.951, 32.266], [6.196, 4.367, 30.046], [4.134, 5.752, 26.04], [4.106, 7.257, 27.972], [6.195, 8.592, 28.001], [6.197, 10.26, 25.987], [4.031, 5.847, 29.968], [4.104, 7.271, 32.174], [6.212, 8.781, 32.143], [6.189, 10.268, 30.02]]}, "superlattice_after_relaxing": {"cell_A": [[8.277, 0.0, 0.0], [0.0, 11.706, 0.0], [0.0, 0.0, 33.185]], "symbols": ["Hg", "Se", "Hg", "Se", "Zn", "Se", "Zn", "Se", "Hg", "Se", "Hg", "Se", "Zn", "Se", "Hg", "Se", "Hg", "Se", "Zn", "Se", "Zn", "Se", "Zn", "Se", "Zn", "Se", "Hg", "Se", "Zn", "Se", "Zn", "Se", "Hg", "Se", "Hg", "Se", "Zn", "Se", "Zn", "Se", "Hg", "Se", "Hg", "Se", "Zn", "Se", "Hg", "Se", "Hg", "Se", "Zn", "Se", "Zn", "Se", "Zn", "Se", "Zn", "Se", "Hg", "Se", "Zn", "Se", "Zn", "Se", "Ga", "As", "Ga", "As", "Ga", "Sb", "Ga", "As", "Ga", "As", "Ga", "As", "Ga", "Sb", "Ga", "Sb", "Ga", "As", "Ga", "As", "Ga", "As", "Ga", "Sb", "Ga", "As", "Ga", "Sb", "Ga", "Sb", "Ga", "Sb", "Ga", "As", "Ga", "As", "Ga", "Sb", "Ga", "As", "Ga", "As", "Ga", "As", "Ga", "Sb", "Ga", "Sb", "Ga", "As", "Ga", "As", "Ga", "As", "Ga", "Sb", "Ga", "As", "Ga", "Sb", "Ga", "Sb", "Ga", "Sb"], "positions_A": [[8.26, 0.053, 0.938], [8.132, 1.313, 3.32], [2.079, 2.734, 3.245], [2.177, 4.244, 0.987], [8.236, -0.065, 5.333], [8.278, 1.492, 7.24], [2.087, 2.823, 7.279], [2.065, 4.351, 5.377], [8.211, 5.808, 0.911], [-0.006, 6.983, 3.323], [2.095, 8.57, 3.28], [2.116, 10.148, 1.117], [8.237, 5.622, 5.326], [8.154, 7.153, 7.221], [2.118, 8.582, 7.269], [2.064, 10.345, 5.26], [4.14, 0.202, 0.752], [4.272, 1.268, 3.251], [6.179, 2.77, 3.283], [6.09, 4.139, 1.179], [4.166, -0.089, 5.278], [4.131, 1.45, 7.194], [6.185, 2.802, 7.29], [6.203, 4.224, 5.278], [4.16, 5.678, 1.126], [4.151, 6.91, 3.254], [6.197, 8.615, 3.308], [6.152, 10.103, 1.085], [4.171, 5.623, 5.33], [4.276, 7.038, 7.339], [6.182, 8.588, 7.279], [6.195, 10.214, 5.428], [8.231, -0.044, 9.396], [8.139, 1.374, 11.639], [2.082, 2.826, 11.55], [2.175, 4.209, 9.287], [8.248, -0.056, 13.626], [8.301, 1.472, 15.612], [2.077, 2.924, 15.735], [2.074, 4.342, 13.736], [8.216, 5.659, 9.413], [-0.002, 7.014, 11.686], [2.126, 8.586, 11.617], [2.066, 10.084, 9.441], [8.25, 5.618, 13.672], [8.21, 7.166, 15.59], [2.09, 8.838, 15.788], [2.075, 10.375, 13.569], [4.167, -0.027, 9.392], [4.274, 1.334, 11.671], [6.185, 2.836, 11.552], [6.084, 4.065, 9.416], [4.169, -0.056, 13.682], [4.131, 1.473, 15.663], [6.22, 2.909, 15.676], [6.208, 4.227, 13.584], [4.175, 5.615, 9.366], [4.152, 6.887, 11.482], [6.17, 8.631, 11.542], [6.196, 9.965, 9.279], [4.169, 5.625, 13.578], [4.224, 7.157, 15.526], [6.216, 8.641, 15.542], [6.205, 10.23, 13.658], [0.044, 11.817, 17.696], [0.023, 1.669, 19.59], [2.078, 3.087, 19.657], [2.07, 4.462, 17.627], [0.0, 0.23, 21.572], [0.014, 1.638, 23.792], [2.142, 3.17, 23.807], [2.093, 4.49, 21.694], [-0.011, 5.819, 17.678], [0.031, 7.379, 19.601], [2.076, 8.823, 19.614], [2.067, 10.439, 17.768], [0.116, 5.947, 21.609], [0.041, 7.405, 23.796], [2.07, 9.027, 23.957], [2.087, 10.396, 21.732], [4.099, 0.096, 17.747], [4.12, 1.659, 19.652], [6.204, 2.997, 19.567], [6.212, 4.428, 17.587], [4.135, 0.312, 21.718], [4.1, 1.657, 23.822], [6.108, 3.088, 23.916], [6.19, 4.51, 21.702], [4.154, 5.813, 17.63], [4.109, 7.383, 19.546], [6.202, 8.724, 19.651], [6.214, 10.267, 17.557], [4.028, 5.99, 21.57], [4.1, 7.401, 23.803], [6.21, 8.911, 23.81], [6.187, 10.391, 21.678], [0.105, 11.842, 25.943], [0.035, 1.643, 27.874], [2.071, 3.077, 27.917], [2.08, 4.504, 25.904], [0.002, 0.208, 29.851], [0.016, 1.676, 32.004], [2.163, 3.145, 31.979], [2.092, 4.54, 29.929], [0.002, 5.874, 25.922], [0.035, 7.407, 27.858], [2.087, 8.846, 27.871], [2.093, 10.415, 25.958], [0.112, 5.992, 29.856], [0.023, 7.465, 32.009], [2.141, 8.924, 32.219], [2.102, 10.388, 30.019], [4.047, 0.213, 25.859], [4.11, 1.67, 27.843], [6.213, 2.978, 27.857], [6.195, 4.498, 25.93], [4.138, 0.3, 29.867], [4.128, 1.701, 31.893], [6.117, 3.074, 32.137], [6.197, 4.554, 29.967], [4.135, 5.887, 25.962], [4.105, 7.404, 27.898], [6.195, 8.733, 27.974], [6.197, 10.393, 25.942], [4.037, 6.034, 29.92], [4.13, 7.271, 32.234], [6.148, 8.888, 32.174], [6.178, 10.389, 30.026]]}, "run_times": ["r²SCAN+rVV10 relaxation of a strained layer in VASP, 2 runs (32 atoms): 2,552 to 2,644 s each on 16 vCPUs (AMD EPYC).", "r²SCAN and HSE06 levels of a strained layer in VASP, 2 runs (32 atoms): 2,411 to 2,688 s each on 16 vCPUs (AMD EPYC).", "r²SCAN levels of a strained layer, without and with spin–orbit coupling, in VASP, 2 runs (32 atoms): 740 to 1,030 s each on 16 vCPUs (AMD EPYC).", "r²SCAN relaxation of the superlattice in VASP (128 atoms): 4,719 s on 60 vCPUs (AMD EPYC)."]}